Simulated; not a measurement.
{"material": "amorphous SiO₂/largely crystalline HfO₂ with an oxide layer of 75% Nb and 25% Sn", "family": "dipole layers between amorphous silica and largely crystalline hafnia", "design": {"dopant": "Nb", "codopant": "Sn", "share": 25}, "added_cations_1e14_per_cm2": {"Nb": 5.44, "Sn": 1.81}, "method": "Learned potentials made this structure. NEP89 quenched the two films, and PET-MAD relaxed them, and then, with every mass set to 25 u, melted the middle of the stack at 5000 K, held it at 3200 K for 4.5 ps, cooled it to 1400 K in 9 ps and then to 100 K, and relaxed it. r²SCAN at 500 eV (PAW, Γ point, dipole correction) then relaxed it for up to 12 steps, towards 0.12 eV/Å. Atoms tagged 0 stayed where the potentials put them, and those tagged 2 moved as one body. The undoped stacks' and crystalline oxides' values were calculated beforehand in the DFT code, with the same PAW files. A threshold shift is the vacuum step of a blank, which is the same stack with a layer of HfO₂, less this stack's.", "check_against_measurements": "This method missed its check: for six elements, differences between mean shifts were 0.32 V off, where 0.25 was allowed and predicting no change gives 0.44. That supports a large change's direction, and not its size. The other quantities are unchecked. No measured shift was compared for Nb. No measured shift was compared for Sn.", "limits": "There is no silicon channel, gate metal or fixed charge, and the layer was put at the interface by hand. The potentials have no explicit long-range electrostatics. PET-MAD's energies favour large dipoles more than r²SCAN's do, so it probably exaggerates differences between layers. The slab's free faces can set its gap. The melt's height is fixed by an assumed volume for each oxide, which the added thickness mostly repeats.", "note": "This is one small glass. Its step scatters from glass to glass by 0.6 to 1.2 V, depending on the layer, so only the mean of many is a prediction. A state's shares are as the DFT code divides it among the atoms, and another division would give other shares.", "zero_of_the_shifts": "The blank only adds HfO₂ to HfO₂, which should shift nothing, yet its vacuum step lies 0.26 ± 0.05 V from that of the stack with no layer, for an unknown cause. So the zero of these shifts is unsure by about that much, and those from the blank were mostly more negative than the measured ones. This layer's mean shift is negative from the blank and positive from the stack with no layer, so the calculation doesn't show which way it moves a threshold.", "threshold_shift_of_all_cells_V": {"mean": -0.261, "standard_error": 0.077, "cells": 123, "mean_from_the_stack_with_no_layer": 0.012}, "r2SCAN": {"vacuum_step_hafnia_less_silica_eV": -1.451, "slab_gap_eV": 1.691, "highest_filled_state_shares": {"Si": 0.0, "O": 0.93, "Hf": 0.06, "Sn": 0.0, "Nb": 0.01}, "lowest_empty_state_shares": {"Si": 0.02, "O": 0.49, "Hf": 0.01, "Sn": 0.34, "Nb": 0.14}, "threshold_shift_V": -0.691, "largest_force_left_eV_per_angstrom": 1.242, "dopants": {"Nb": {"effective_coordination_number": 4.82, "oxygen_bond_angstrom": 1.946, "share_of_its_oxygens_on_Si": 0.07, "share_of_its_oxygens_on_Hf": 0.78}, "Sn": {"effective_coordination_number": 4.19, "oxygen_bond_angstrom": 1.969, "share_of_its_oxygens_on_Si": 0.56, "share_of_its_oxygens_on_Hf": 0.22}}, "Si_O_Si_bridges": 44, "oxygens_on_one_Si": 8, "O_O_bonds": 0}, "structure_from_the_learned_potentials": {"cell_angstrom": [10.5, 10.5, 30.0], "elements": "Si Si O O O Si O Si Si O O Si O O Si O O O O O O Si O O Si Si Si Si O O O Si O O O O Si O Si O O O O O Si O O O Si O O Si O Si O O Si O O O Si O Si O O O O O Si O Si O Hf O Hf O O O O O O O O O Hf Hf Hf Hf O O O O O O O Hf Hf Hf O O O O O Hf Hf O O O O Hf O Hf O O O Hf O Hf Hf O Hf O O Hf O O O O Hf Hf Hf O Hf O O O O O Hf O Hf O O O Sn O O O Nb O O O O O Sn Nb O O O Nb Nb O O Nb O O Nb O O O O", "tags": "110100111011100001001011010000100110001000000011011111000101111100111011111111111121212121222112112221222221222212122122121212212121112121111222111111111111111111111111111", "positions_angstrom": [[8.921, 2.21, 14.672], [5.709, 7.521, 9.657], [6.332, 1.3, 5.352], [3.663, 4.263, 11.732], [5.314, 8.679, 8.559], [4.929, 1.329, 6.205], [2.601, 10.292, 12.096], [7.664, 3.5, 10.651], [9.382, 8.646, 13.192], [9.841, 3.925, 7.079], [6.042, 3.518, 10.871], [8.471, 4.931, 13.374], [1.066, 3.608, 11.592], [1.359, 10.039, 5.598], [8.41, 9.022, 7.546], [3.289, 8.158, 5.778], [5.456, 6.79, 6.575], [8.23, 4.443, 11.852], [3.045, 9.826, 7.791], [9.927, 9.384, 7.117], [4.483, 6.6, 10.161], [8.284, 3.799, 7.54], [2.475, 1.76, 10.324], [0.061, 1.202, 11.166], [10.483, 0.13, 6.243], [0.718, 6.434, 13.666], [7.74, 1.018, 6.126], [6.879, 6.454, 7.269], [4.402, 2.863, 6.285], [0.426, 1.409, 7.113], [9.911, 10.171, 12.915], [3.821, 6.833, 6.558], [3.861, 0.31, 5.515], [7.272, 5.88, 13.928], [10.285, 1.672, 15.385], [8.003, 7.577, 6.941], [0.567, 2.962, 7.505], [3.082, 6.84, 8.036], [0.987, 2.354, 10.547], [7.867, 2.301, 7.112], [8.279, 9.181, 9.138], [9.19, 0.723, 5.372], [6.716, 6.516, 8.889], [3.444, 5.372, 5.931], [4.472, 10.071, 8.564], [1.948, 3.514, 6.93], [8.708, 1.787, 13.164], [4.314, 10.457, 10.107], [2.856, 9.693, 6.161], [7.557, 10.18, 19.161], [8.32, 2.066, 10.733], [3.426, 5.8, 9.216], [6.492, 8.209, 10.866], [9.036, 0.994, 11.8], [8.104, 3.951, 9.132], [0.556, 2.949, 9.123], [3.469, 4.04, 6.881], [0.416, 8.045, 13.574], [7.447, 10.14, 6.908], [10.372, 7.125, 18.672], [4.938, 3.314, 12.062], [8.943, 8.053, 11.709], [2.16, 4.797, 11.558], [1.841, 5.974, 12.604], [3.98, 4.497, 8.386], [5.157, 0.792, 7.739], [2.119, 5.453, 10.065], [7.914, 10.345, 11.447], [3.457, 0.803, 11.199], [7.414, 4.981, 6.844], [7.947, 8.924, 10.74], [9.804, 5.811, 13.288], [7.879, 4.425, 20.573], [2.271, 5.84, 17.596], [7.562, 1.24, 20.497], [6.035, 9.484, 17.083], [5.8, 0.163, 20.803], [6.396, 2.856, 21.022], [5.613, 7.948, 21.035], [2.056, 3.283, 14.415], [2.815, 5.384, 20.623], [9.46, 0.171, 20.552], [2.406, 9.584, 24.64], [4.114, 10.066, 19.005], [2.404, 2.9, 23.114], [2.475, 3.92, 19.15], [5.904, 8.149, 23.12], [0.499, 6.425, 20.558], [4.154, 6.746, 22.634], [4.446, 5.021, 18.589], [9.406, 9.58, 24.645], [7.654, 9.268, 22.827], [2.404, 1.524, 24.587], [6.043, 5.353, 20.732], [6.722, 1.955, 18.564], [4.156, 0.235, 24.212], [7.591, 7.915, 16.269], [0.478, 1.126, 17.187], [2.405, 6.774, 24.59], [0.655, 9.267, 22.824], [0.658, 6.747, 22.633], [2.383, 0.346, 16.92], [0.654, 4.018, 22.822], [5.905, 2.901, 23.114], [7.656, 0.233, 24.213], [2.402, 4.332, 24.641], [7.653, 6.748, 22.634], [1.083, 2.224, 18.744], [4.154, 1.496, 22.63], [7.655, 5.484, 24.213], [0.657, 1.496, 22.629], [9.405, 2.9, 23.114], [9.184, 2.717, 20.913], [5.906, 4.329, 24.643], [4.095, 2.531, 19.364], [4.154, 5.484, 24.215], [7.656, 1.496, 22.63], [9.216, 8.908, 19.184], [0.656, 5.483, 24.212], [9.405, 6.771, 24.587], [5.142, 3.017, 17.641], [4.155, 4.018, 22.826], [2.128, 0.115, 20.465], [9.405, 8.15, 23.118], [9.635, 8.04, 20.939], [4.158, 9.27, 22.823], [9.405, 1.52, 24.583], [8.908, 6.428, 16.523], [2.406, 8.15, 23.117], [5.933, 8.996, 19.339], [0.656, 0.235, 24.21], [8.612, 9.568, 16.922], [2.296, 9.114, 18.995], [4.551, 7.421, 18.943], [5.904, 9.578, 24.648], [3.986, 9.823, 14.772], [9.406, 4.33, 24.641], [9.38, 5.419, 21.191], [3.96, 1.038, 20.565], [5.158, 1.318, 16.581], [0.519, 1.421, 20.517], [5.906, 1.518, 24.582], [7.656, 4.018, 22.824], [5.902, 6.769, 24.589], [5.755, 5.112, 14.9], [4.453, 1.761, 12.047], [3.045, 3.329, 17.146], [7.705, 1.539, 15.558], [7.458, 0.669, 17.188], [3.819, 5.404, 15.539], [6.225, 4.074, 16.466], [0.621, 4.79, 19.328], [8.425, 4.613, 18.639], [0.482, 9.843, 18.424], [1.487, 10.299, 13.753], [3.931, 6.523, 17.228], [8.353, 8.436, 14.419], [7.519, 7.807, 18.585], [5.483, 3.716, 13.518], [2.024, 4.364, 15.758], [9.854, 5.383, 17.755], [3.207, 8.334, 17.138], [2.135, 7.909, 20.567], [4.121, 10.185, 16.457], [0.293, 4.078, 16.746], [1.222, 6.04, 15.126], [4.527, 6.273, 20.516], [9.101, 1.357, 17.872], [8.74, 3.821, 14.556], [5.75, 6.87, 16.163], [2.247, 2.688, 21.015]]}, "structure_after_r2SCAN": {"cell_angstrom": [10.5, 10.5, 30.0], "elements": "Si Si O O O Si O Si Si O O Si O O Si O O O O O O Si O O Si Si Si Si O O O Si O O O O Si O Si O O O O O Si O O O Si O O Si O Si O O Si O O O Si O Si O O O O O Si O Si O Hf O Hf O O O O O O O O O Hf Hf Hf Hf O O O O O O O Hf Hf Hf O O O O O Hf Hf O O O O Hf O Hf O O O Hf O Hf Hf O Hf O O Hf O O O O Hf Hf Hf O Hf O O O O O Hf O Hf O O O Sn O O O Nb O O O O O Sn Nb O O O Nb Nb O O Nb O O Nb O O O O", "tags": "110100111011100001001011010000100110001000000011011111000101111100111011111111111121212121222112112221222221222212122122121212212121112121111222111111111111111111111111111", "positions_angstrom": [[9.191, 2.042, 14.508], [5.731, 7.533, 9.662], [6.332, 1.3, 5.352], [3.684, 4.146, 11.661], [5.314, 8.679, 8.559], [4.929, 1.329, 6.205], [2.557, 10.241, 12.017], [7.612, 3.481, 10.586], [9.554, 8.487, 13.192], [9.841, 3.925, 7.079], [6.027, 3.538, 10.863], [8.639, 4.772, 13.297], [1.078, 3.517, 11.587], [1.359, 10.039, 5.598], [8.41, 9.022, 7.546], [3.289, 8.158, 5.778], [5.456, 6.79, 6.575], [8.378, 4.246, 11.788], [3.045, 9.826, 7.791], [9.927, 9.384, 7.117], [4.492, 6.62, 10.17], [8.284, 3.799, 7.54], [2.47, 1.694, 10.299], [-0.005, 1.13, 11.011], [10.483, 0.13, 6.243], [0.832, 6.241, 13.662], [7.74, 1.018, 6.126], [6.879, 6.454, 7.269], [4.402, 2.863, 6.285], [0.426, 1.409, 7.113], [10.201, 10.023, 13.191], [3.821, 6.833, 6.558], [3.861, 0.31, 5.515], [7.41, 5.677, 13.816], [10.594, 1.432, 15.124], [8.003, 7.577, 6.941], [0.567, 2.962, 7.505], [3.082, 6.84, 8.036], [0.991, 2.3, 10.501], [7.867, 2.301, 7.112], [8.279, 9.181, 9.138], [9.19, 0.723, 5.372], [6.716, 6.516, 8.889], [3.444, 5.372, 5.931], [4.472, 10.071, 8.564], [1.948, 3.514, 6.93], [8.868, 1.682, 13.0], [4.323, 10.405, 10.121], [2.856, 9.693, 6.161], [7.782, 10.093, 18.999], [8.082, 1.955, 10.548], [3.442, 5.808, 9.212], [6.591, 8.167, 10.877], [8.957, 1.086, 11.541], [8.104, 3.951, 9.132], [0.556, 2.949, 9.123], [3.469, 4.04, 6.881], [0.673, 7.899, 13.553], [7.447, 10.14, 6.908], [10.566, 7.042, 18.513], [4.947, 3.234, 12.046], [9.158, 8.012, 11.659], [2.197, 4.69, 11.513], [1.975, 5.826, 12.629], [3.98, 4.497, 8.386], [5.157, 0.792, 7.739], [2.138, 5.425, 10.069], [8.142, 10.212, 11.538], [3.467, 0.771, 11.168], [7.414, 4.981, 6.844], [8.065, 8.832, 10.728], [9.895, 5.778, 13.162], [8.118, 4.404, 20.465], [2.445, 5.705, 17.458], [7.778, 1.173, 20.358], [6.139, 9.469, 16.901], [6.001, 0.139, 20.608], [6.677, 2.827, 20.816], [5.849, 7.944, 20.882], [2.326, 3.139, 14.292], [3.058, 5.359, 20.48], [9.671, 0.124, 20.39], [2.653, 9.562, 24.499], [4.298, 10.056, 18.772], [2.651, 2.878, 22.973], [2.72, 3.866, 19.075], [6.15, 8.127, 22.979], [0.718, 6.391, 20.426], [4.401, 6.724, 22.493], [4.667, 4.944, 18.397], [9.652, 9.558, 24.504], [7.9, 9.246, 22.686], [2.65, 1.502, 24.446], [6.271, 5.329, 20.588], [6.838, 1.742, 18.27], [4.403, 0.213, 24.071], [7.767, 7.702, 16.277], [0.666, 1.288, 17.105], [2.651, 6.753, 24.448], [0.901, 9.246, 22.683], [0.904, 6.725, 22.492], [2.551, 0.347, 16.994], [0.901, 3.996, 22.68], [6.151, 2.879, 22.973], [7.902, 0.212, 24.072], [2.649, 4.311, 24.5], [7.899, 6.726, 22.493], [1.319, 2.216, 18.719], [4.4, 1.475, 22.489], [7.902, 5.462, 24.072], [0.904, 1.474, 22.488], [9.651, 2.878, 22.973], [9.435, 2.672, 20.773], [6.152, 4.307, 24.502], [4.35, 2.485, 19.213], [4.401, 5.462, 24.074], [7.902, 1.474, 22.489], [9.452, 8.853, 19.033], [0.902, 5.462, 24.071], [9.652, 6.749, 24.446], [5.285, 2.838, 17.42], [4.402, 3.996, 22.685], [2.343, 0.081, 20.336], [9.651, 8.128, 22.977], [9.88, 8.008, 20.781], [4.404, 9.248, 22.682], [9.651, 1.498, 24.442], [9.094, 6.237, 16.42], [2.652, 8.129, 22.976], [6.096, 8.977, 19.173], [0.902, 0.213, 24.069], [8.807, 9.415, 16.777], [2.441, 9.116, 18.891], [4.776, 7.362, 18.808], [6.151, 9.556, 24.507], [3.209, 9.751, 14.663], [9.652, 4.309, 24.5], [9.639, 5.369, 21.089], [4.155, 1.019, 20.438], [5.068, 1.203, 16.234], [0.707, 1.388, 20.438], [6.152, 1.496, 24.44], [7.902, 3.996, 22.683], [6.148, 6.748, 24.448], [5.861, 5.021, 14.788], [4.478, 1.673, 12.036], [3.212, 3.205, 17.031], [7.966, 1.386, 15.386], [7.695, 0.495, 17.014], [3.933, 5.353, 15.388], [6.386, 3.904, 16.272], [0.853, 4.742, 19.203], [8.701, 4.508, 18.523], [0.652, 9.846, 18.266], [1.602, 9.883, 13.636], [4.117, 6.4, 17.152], [8.518, 8.214, 14.36], [7.687, 7.725, 18.401], [5.506, 3.581, 13.499], [2.228, 4.196, 15.65], [10.133, 5.218, 17.624], [3.372, 8.258, 17.05], [2.37, 7.872, 20.416], [4.114, 10.1, 16.367], [0.512, 3.73, 16.678], [1.212, 5.825, 15.141], [4.763, 6.263, 20.421], [9.318, 1.291, 17.712], [9.059, 3.664, 14.429], [5.911, 6.734, 16.062], [2.529, 2.641, 20.888]]}, "run_times": ["melt and quench of 2 cells with the learned potential PET-MAD, 64 runs (171 atoms): 3,361 to 6,929 s each on 4 vCPUs (AMD EPYC, Intel Xeon).", "r²SCAN relaxation, 128 runs (171 atoms): 155 to 892 s each on 16 vCPUs (AMD EPYC, Intel Xeon).", "HSE06 single point, 4 runs (171 atoms): 633 to 824 s each on 16 vCPUs (AMD EPYC, Intel Xeon)."]}